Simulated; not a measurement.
{"formula": "Pb7Br2F12", "space_group": "P-6", "property": "elastic stiffness", "method": {"name": "r²SCAN, from the stresses under small strains with the atoms relaxed, at 0 K", "program": "dft", "known_error": "In our tests of r²SCAN on semiconductors and insulators without moments, the bulk modulus was typically 6% from the measured one (167 crystals), and the shear modulus 4%, mostly too high (57)."}, "notes": ["The values leave out spin–orbit coupling.", "The remaining notes are on the crystal's structure and ground state.", "Without spin–orbit coupling, the gap in r²SCAN of a halide of Tl or Pb is typically about 10% too narrow.", "With spin–orbit coupling a gap in r²SCAN is usually too narrow, so it needn't be nearer the real one than the gap without."], "caution": "Some of these results are doubtful; see the notes after them.", "structure": {"cell": {"a": 10.349, "c": 4.011}, "sites": [["Pb", "1a", 0, 0, 0], ["Pb", "3j", 0.4099, 0.0993, 0], ["Pb", "3k", 0.1062, 0.7133, 0.5], ["Br", "1c", "1/3", "2/3", 0], ["Br", "1f", "2/3", "1/3", 0.5], ["F", "3j", 0.1165, 0.276, 0], ["F", "3j", 0.4337, 0.3852, 0], ["F", "3k", 0.0402, 0.4247, 0.5], ["F", "3k", 0.2049, 0.1267, 0.5]], "relaxed_in": "r²SCAN", "starting_structure": "a measured one from the Crystallography Open Database"}, "values": {"bulk_modulus_GPa": null, "shear_modulus_GPa": null, "young_modulus_GPa": null, "poisson_ratio": null, "elastically_stable": null, "elastic_constants_GPa": null, "density_g_per_cm3": 8.21}, "ground_state": {"method": "r²SCAN", "program": "dft", "energy_above_hull_meV_per_atom": 0, "magnetic_order": "none"}, "notes_on_the_results": {"notes": ["A strain of about 1% moves atoms by up to 0.33 Å, too far for the stresses to be taken as linear in it, so there are no reliable elastic constants. The crystal is very soft along that motion, or unstable. Atoms of the site Pb1, counting that element's sites in the structure's order, move furthest, one of them roughly along c, under the strain ε₁ = +0.3%, ε₂ = +0.7%, ε₄ = −0.8%, ε₅ = +1.3%, ε₆ = +0.9% (x along a and y in the plane of a and b).", "A linear fit to the stresses all the same gives, in GPa, C₁₁ = 72.6, C₁₂ = 38.5, C₁₃ = 33.2, C₃₃ = 81.5, C₄₄ = 22.4 (atoms relaxed under strains of about 1%, x along a and y in the plane of a and b). Hill's mean of those gives a bulk modulus of 48.5 GPa and a shear modulus of 20.3 GPa. These numbers may be far off, and don't count as results."]}, "run_times": {"this_property": ["r²SCAN relaxation in a fixed cell for the elastic constants, 4 runs (21 atoms, 63 k-points): from 19 s (5 steps) to 86 s (7 steps) on 16 vCPUs, summing to 3.2 min."]}}